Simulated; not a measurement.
{"subject": "Segregation of In to the coincidence interface of Cu(111) with Ta-terminated rock-salt TaN(111)", "series": ["Guests at the coincidence interface of Cu(111) with Ta-terminated rock-salt TaN(111), in which the guest changes", "In at the interfaces of Cu (fcc), in which the other material or the faces that meet changes"], "method": "Plane-wave PAW r²SCAN, at a cutoff of 510 eV, with no spin–orbit coupling, zero-point energy or entropy. The periodic cell has 154 sites and one guest for every 0.72 nm² of the interface, 9.1 Å from its images. Its size is fixed, and its second interface, whose atoms are held, is 14.6 Å away across the Cu. The learned potential PET-MAD proposed forms at the interface from 41 starts. r²SCAN relaxed 7 of those forms, mostly the likeliest to be lowest. The perfect crystal, in a cell of 108 sites, was searched likewise. The starts had the guest both on sites and in holes, and an atom that it replaces goes to the perfect crystal. A guest beside a vacancy wasn't tried, and a large one may lie lower there. Nor was it tried on the sites of the TaN or inside that, where it may lie lower. Relaxations ran to 0.015 eV/Å, looser than the program's default, on 6 k-points with a Gaussian smearing of 0.25 eV. Each energy is a single point on 33 k-points, at a smearing of 0.15 eV, with a search for lower electronic states, extrapolated to no smearing. In those the program solves a few k-points and interpolates to the rest, which isn't its default, and the search's trials take a coarser mesh. The other cells' meshes are about as dense. The other methods are such single points on r²SCAN's lowest structures, scaled to their own volume of Cu: PBEsol (480 eV, lengths × 0.9964) and RPBE (480 eV, lengths × 1.0269). Neighbours are an element's atoms up to 1.25 times as far as its nearest. A segregation energy is a form's energy less that of the guest's lowest form in the perfect crystal, so a negative one means that the interface binds it. Whether the guest would dissolve or precipitate isn't tested.", "known_errors": "In our tests on 6 cases at interfaces, twice the area moved the lowest segregation energy by 0.04 eV on average (8% of the mean size, and at most 0.11 eV), and the change in the work of separation by 0.07 eV on average (8% of the mean size, and at most 0.18 eV). Harder searches on other potentials found a form over 0.05 eV lower, in the bulk or at the interface, in none of 20 random cases, and on the faces in 4 of 20. None of those tests had a compound wire or SiO2. ", "lab_check": "Too few measurements could be compared to pass or fail our segregation energies at interfaces. Against the only one, a loosely measured enthalpy at Al's interface with Al₂O₃, r²SCAN bound the guest too weakly, by 57% of the measured size.", "clean_interface": {"method": "r²SCAN", "surface_cells_of_wire_and_partner": [13, 9], "angle_between_their_shortest_lattice_vectors_deg": 13.9, "wire_strain_percent": 0, "partner_principal_strains_percent": [-2.3, -2.3], "wire_thickness_A": 14.6, "partner_thickness_A": 10.1, "wire_atoms_in_a_full_layer": 13, "wire_atoms_added_at_the_interface": 0, "wires_outer_layers": [{"atoms": 13, "spacing_from_the_partners_first_layer_A": 2.23}], "pairs_across_the_interface": {"Cu-N": {"shortest_A": 3.46}, "Cu-Ta": {"shortest_A": 2.46, "within_3.62_A": {"pairs_per_nm2": 52.8, "mean_A": 2.85}}}, "work_of_separation_J_m2": 4.08, "work_of_parting_one_layer_within_the_wire_J_m2": 2.9, "partner": "Every layer of it has distorted, by 0.15 to 0.3 Å.", "found_by": "learned potentials' searches over translations and the number of the wire's atoms, with the lowest forms relaxed in r²SCAN. The orientation and termination were chosen, and the interface was kept sharp."}, "in_the_perfect_crystal": [{"form": "in place of Cu", "r²SCAN": {"site_without_the_guest": {"neighbours": "12 Cu at a mean 2.53 Å", "Voronoi_volume_A3": 11.4}, "guest_to_neighbours_A": {"Cu": [2.61, 2.62, 2.62, 2.62, 2.62, 2.62, 2.62, 2.62, 2.62, 2.62, 2.62, 2.62]}, "guest_Voronoi_volume_A3": 12.7, "largest_move_of_the_host_A": 0.09, "guest_Bader_charge_e": 0.41}}], "at_the_interface": [{"form": "in place of Cu, 3.1 Å from the plane", "such_places_per_nm2": 1.39, "r²SCAN": {"site_without_the_guest": {"neighbours": "12 Cu at a mean 2.55 Å", "Voronoi_volume_A3": 11.7}, "guest_to_neighbours_A": {"Cu": [2.62, 2.62, 2.62, 2.63, 2.64, 2.64, 2.64, 2.64, 2.64, 2.65, 2.65, 2.65]}, "guest_Voronoi_volume_A3": 12.9, "largest_move_of_the_host_A": 0.11, "guest_Bader_charge_e": 0.39, "segregation_energy_eV": -0.28}}, {"form": "in place of Cu, 3.1 Å from the plane", "such_places_per_nm2": 1.39, "r²SCAN": {"site_without_the_guest": {"neighbours": "12 Cu at a mean 2.56 Å", "Voronoi_volume_A3": 11.8}, "guest_to_neighbours_A": {"Cu": [2.54, 2.58, 2.58, 2.62, 2.62, 2.64, 2.65, 2.66, 2.68, 2.69, 2.72, 2.75, 3.13]}, "guest_Voronoi_volume_A3": 13.0, "largest_move_of_the_host_A": 0.18, "guest_Bader_charge_e": 0.4, "segregation_energy_eV": -0.23}}, {"form": "in place of Cu, 3.1 Å from the plane", "such_places_per_nm2": 1.39, "r²SCAN": {"site_without_the_guest": {"neighbours": "12 Cu at a mean 2.56 Å", "Voronoi_volume_A3": 11.8}, "guest_to_neighbours_A": {"Cu": [2.54, 2.58, 2.59, 2.61, 2.62, 2.64, 2.65, 2.66, 2.67, 2.7, 2.72, 2.75, 3.09]}, "guest_Voronoi_volume_A3": 13.0, "largest_move_of_the_host_A": 0.15, "guest_Bader_charge_e": 0.4, "segregation_energy_eV": -0.23}}, {"form": "in place of Cu, 3.1 Å from the plane", "such_places_per_nm2": 1.39, "r²SCAN": {"site_without_the_guest": {"neighbours": "12 Cu at a mean 2.56 Å", "Voronoi_volume_A3": 11.8}, "guest_to_neighbours_A": {"Cu": [2.55, 2.58, 2.58, 2.62, 2.62, 2.64, 2.65, 2.66, 2.67, 2.69, 2.71, 2.74, 3.11]}, "guest_Voronoi_volume_A3": 13.0, "largest_move_of_the_host_A": 0.17, "guest_Bader_charge_e": 0.4, "segregation_energy_eV": -0.22}}, {"form": "in place of Cu, 1.0 Å from the plane (the roomiest site)", "such_places_per_nm2": 1.39, "r²SCAN": {"site_without_the_guest": {"neighbours": "9 Cu at a mean 2.58 Å and 3 Ta at a mean 2.81 Å", "Voronoi_volume_A3": 12.8}, "guest_to_neighbours_A": {"Cu": [2.5, 2.56, 2.59, 2.6, 2.61, 2.62, 2.64, 2.68, 2.94], "Ta": [2.89, 2.9, 3.07]}, "guest_Voronoi_volume_A3": 14.0, "largest_move_of_the_host_A": 0.15, "guest_Bader_charge_e": 0.15, "segregation_energy_eV": -0.14}}, {"form": "in place of Cu, 1.0 Å from the plane", "such_places_per_nm2": 1.39, "r²SCAN": {"site_without_the_guest": {"neighbours": "9 Cu at a mean 2.58 Å and 3 Ta at a mean 2.82 Å", "Voronoi_volume_A3": 12.7}, "guest_to_neighbours_A": {"Cu": [2.5, 2.56, 2.59, 2.6, 2.61, 2.62, 2.64, 2.68, 2.92], "Ta": [2.89, 2.9, 3.08]}, "guest_Voronoi_volume_A3": 13.9, "largest_move_of_the_host_A": 0.15, "guest_Bader_charge_e": 0.17, "segregation_energy_eV": -0.11}}, {"form": "in place of Cu, 1.6 Å from the plane (the tightest site)", "such_places_per_nm2": 1.39, "r²SCAN": {"site_without_the_guest": {"neighbours": "9 Cu at a mean 2.43 Å and 1 Ta at a mean 2.46 Å", "Voronoi_volume_A3": 11.0}, "guest_to_neighbours_A": {"Cu": [2.45, 2.45, 2.46, 2.55, 2.57, 2.57, 2.57, 2.58, 2.59], "Ta": [2.67]}, "guest_Voronoi_volume_A3": 12.5, "largest_move_of_the_host_A": 0.18, "guest_Bader_charge_e": 0.22, "segregation_energy_eV": 0.76}}], "lowest_form": {"segregation_energy_eV": {"r²SCAN": -0.28, "PBEsol": -0.3, "RPBE": -0.38}, "agreement": "The methods agree on the sign. In r²SCAN, PBEsol and RPBE the interface binds the guest. They span 0.10 eV, or 26% of the largest."}, "cohesion": {"method": "The cell is parted between its two materials by 13 Å of vacuum, with a dipole correction, and relaxed. The change in the work of separation is the guest's energy on the faces less that in its lowest form at the interface (Rice and Wang's measure), so a positive one strengthens it and a negative one embrittles it. This is ideal brittle parting, with no plasticity, and it matters only as far as the guest gathers there. r²SCAN relaxed 4 of the potential's forms on the faces. The two materials stay joined at the cell's second interface.", "lab_check": "This sort missed its lab check, of the sign of a guest's effect on adhesion. With the guest in the lowest form that counted on either face, r²SCAN (in some cases r²SCAN+rVV10) had the right sign in 12 of 13 cases where it lowers a measured adhesion, and in 6 of 11 where it raises one (3 of 11 before we found values on oxides' faces unsound, and stopped counting them). With the guest kept on the wire's face those were 9 of 13 and 9 of 11. Most of the measurements are loose, and a bare face can be far more reactive than a real one.", "doubts": ["Some of these results are doubtful; see the notes after them."], "with_the_guest_on_the_face_of_the_wire": {"form": "in place of Cu, 0.7 Å beyond the outermost plane of the face of Cu", "r²SCAN": {"site_without_the_guest": {"neighbours": "9 Cu at a mean 2.52 Å"}, "guest_off_that_site_A": 0.67, "guest_to_neighbours_A": {"Cu": [2.65, 2.65, 2.65, 2.65, 2.65, 2.66, 3.06, 3.06, 3.07]}, "largest_move_of_the_host_A": 0.07, "guest_Bader_charge_e": 0.33, "change_in_work_function_eV": -0.11, "segregation_energy_eV": -1.24}, "change_in_work_of_separation_eV_per_guest": {"r²SCAN": -0.97, "PBEsol": -0.9, "RPBE": -0.66}}, "with_the_guest_on_the_face_of_the_other_material": {"form": "added, 2.3 Å beyond the outermost plane of the face of TaN", "r²SCAN": {"guest_to_neighbours_A": {"Ta": [2.93, 3.02, 3.04], "N": [3.67]}, "largest_move_of_the_host_A": 0.04, "guest_Bader_charge_e": 0.03, "change_in_work_function_eV": -0.28}}, "notes_on_the_results": {"doubts": ["The clean Cu parts more easily within itself, so this isn't where the joint would break, and its own atoms may also gain by staying on the other face."]}}, "structure": {"about": "The lowest form at the interface, relaxed in r²SCAN, in Å, from the guest outwards. The interface is normal to z.", "cell": [[8.849, 2.19, 0.0], [-6.321, 6.569, 0.0], [-0.134, -0.083, 24.787]], "atoms": "In 0.00 0.00 0.00; Cu 2.62 0.03 0.00; Cu -1.35 2.24 0.00; Cu -1.28 -2.29 0.00; Cu -1.20 -0.90 2.16; Cu 1.24 2.33 -0.11; Cu 1.37 -0.61 2.17; Cu 1.40 -2.23 -0.11; Cu -0.19 1.49 2.17; Cu -2.64 -0.10 -0.10; Cu 1.30 0.75 -2.18; Cu -1.30 0.75 -2.18; Cu 0.00 -1.50 -2.18; Cu 2.24 1.75 2.03; Cu 0.40 -2.86 2.00; Cu -2.67 1.09 2.02; Cu -0.03 2.92 -2.17; Cu -2.52 -1.49 -2.17; Cu 2.55 -1.44 -2.17; Ta -0.01 0.02 4.32; Cu -3.75 2.15 -0.26; Cu 3.72 -0.90 2.13; Cu -1.10 3.68 2.13; Cu -2.65 -2.79 2.13; Cu 3.83 -2.18 -0.07; Cu -3.79 0.71 -2.25; Cu 1.27 -3.64 -2.25; Cu -2.52 2.95 -2.21; Cu 2.51 2.93 -2.25; Cu -1.30 -3.65 -2.22; Cu 3.82 0.70 -2.22; Cu 1.27 -0.73 -4.23; Cu 0.01 1.46 -4.23; Cu -1.26 -0.73 -4.23; Cu 2.81 -3.22 1.97; Cu 1.37 4.03 2.01; Cu -4.22 -0.84 1.98; Cu 5.05 -0.04 -0.08; Cu -5.11 -0.04 -0.27; Cu -2.51 1.47 -4.26; Ta -2.91 -0.68 4.20; Cu -0.01 -2.91 -4.26; Cu 2.53 1.45 -4.26; Ta -0.87 -2.87 4.21; Ta 2.89 0.67 4.27; Ta 2.08 -2.16 4.25; Ta 0.81 2.87 4.27; Ta -2.09 2.22 4.26; Cu -5.07 1.44 1.57; Cu 5.06 -1.46 -2.19; Cu 2.54 -2.90 -4.26; Cu -3.77 -0.74 -4.27; Cu 1.25 3.65 -4.27; Cu -1.26 3.66 -4.29; Cu -2.53 -2.92 -4.29; Cu 3.80 -0.73 -4.29; N -1.28 -1.22 5.55; N 1.60 -0.53 5.68; N -0.49 1.65 5.68; Cu 0.01 0.01 -6.30; N 2.59 2.50 5.39; N 0.81 -3.45 5.49; N -3.44 0.99 5.48; Ta -5.05 1.51 4.04; Cu 6.29 -2.17 -0.07; Cu -6.33 2.24 -0.26; Cu 1.27 -2.16 -6.29; Cu -2.49 0.00 -6.30; Cu -5.05 1.46 -4.27; Cu 1.25 2.18 -6.30; Cu -1.22 2.19 -6.33; Cu 2.52 -0.02 -6.33; Cu -1.27 -2.16 -6.34; Ta 5.03 -1.47 4.42; Ta 1.37 1.33 6.89; Ta -1.87 0.35 6.92; Ta 0.27 -1.86 6.93; N 4.66 0.39 5.45; N 3.62 -2.79 5.64; Ta 3.43 -0.94 6.73; Ta -0.86 3.48 6.71; Cu -3.76 2.20 -6.28; Ta -2.58 -2.45 6.87; Cu 3.80 -2.18 -6.37; N 0.00 0.02 7.91; Cu -5.06 -0.02 -6.29; Cu 5.06 0.00 -6.38; Ta -4.71 -0.23 6.87; Ta -3.98 2.52 6.93; Cu 0.03 -1.42 -8.40; Cu -1.23 0.71 -8.40; Cu 1.24 0.74 -8.40; N 2.11 -2.15 7.99; N -2.08 2.20 8.00; N 0.65 2.94 8.17; N 2.93 0.55 8.20; N -1.02 -3.08 8.31; N -3.13 -0.88 8.33; Cu -2.56 -1.42 -8.46; Cu 2.53 -1.50 -8.47; Cu 0.06 2.94 -8.47; N 6.86 -1.93 5.49; Cu 1.31 -3.60 -8.25; Cu -3.78 0.69 -8.25; Cu 2.50 2.95 -8.27; Cu -2.43 2.86 -8.38; Cu -6.33 2.21 -6.29; Cu 3.70 0.70 -8.39; Cu -1.24 -3.54 -8.40; Cu 6.33 -2.18 -6.39; Ta -1.25 -1.19 9.39; Ta 1.46 -0.61 9.43; Ta -0.55 1.51 9.43; N 4.95 -1.54 8.22; Ta -6.72 1.89 6.88; Ta 2.30 2.24 9.43; N -5.21 1.31 8.40; Cu 5.06 -1.46 -8.48; Ta 0.85 -3.41 9.43; Ta -3.38 0.99 9.44; Ta 3.57 -2.87 9.43; Ta 4.47 0.11 9.63; Cu -1.16 -0.86 -10.55; Cu 1.37 -0.57 -10.56; Cu -0.15 1.46 -10.58; Cu -2.62 1.07 -10.44; Cu 0.40 -2.79 -10.46; Cu 2.26 1.75 -10.47; N 1.14 1.07 10.85; N 0.26 -1.88 10.83; N -1.86 0.38 10.83; Cu -2.60 -2.78 -10.57; Cu -1.09 3.66 -10.59; N -1.04 3.21 10.75; N -2.56 -2.45 10.69; N 3.15 -1.15 10.76; Cu 3.74 -0.87 -10.60; Cu 2.81 -3.20 -10.45; Cu -4.18 -0.79 -10.46; Cu 1.41 4.02 -10.49; Cu -5.03 1.50 -10.10; N -4.74 -0.27 10.73; Ta 6.59 -2.09 9.61; N -3.98 2.52 10.89; Ta -0.15 -0.13 12.00; Ta 0.70 2.81 12.05; Ta 2.89 0.61 12.07; Ta 1.98 -2.28 12.11; Ta -2.24 2.12 12.11; Ta -3.08 -0.89 12.09; Ta -1.04 -3.09 12.10; N -6.78 1.84 10.72; Ta 4.94 -1.56 11.97; Ta -5.24 1.29 12.22"}, "run_times": ["relaxations with the learned potential PET-MAD, which propose the guest's sites, 3 runs (108 to 154 atoms): 180 to 190 s each on 16 vCPUs (AMD EPYC).", "r²SCAN relaxation, 4 runs (108 to 109 atoms): 95 to 346 s each on 8 vCPUs (AMD EPYC).", "r²SCAN single point, with a search for lower electronic states, in the DFT code, 5 runs (108 to 154 atoms): 36 to 107 s each on one H200.", "r²SCAN single point, with a search for lower electronic states, in the DFT code, 8 runs (108 to 154 atoms): 502 to 1,227 s each on 16 vCPUs (AMD EPYC).", "PBEsol stresses of the perfect crystal, for its lattice, in the DFT code (1 atoms): 4 s on 16 vCPUs (AMD EPYC).", "PBEsol single point, with a search for lower electronic states, in the DFT code, 5 runs (108 to 154 atoms): 22 to 52 s each on one H200.", "RPBE stresses of the perfect crystal, for its lattice, in the DFT code (1 atoms): 5 s on 16 vCPUs (AMD EPYC).", "RPBE single point, with a search for lower electronic states, in the DFT code, 4 runs (108 to 154 atoms): 25 to 57 s each on one H200.", "RPBE single point, with a search for lower electronic states, in the DFT code (108 atoms): 30 s on one H100.", "r²SCAN relaxation, in which at least one calculation stopped for want of memory: 222 s on 8 vCPUs (AMD EPYC).", "r²SCAN relaxation, 11 runs (154 to 155 atoms): 252 to 2,205 s each on 16 vCPUs (AMD EPYC, Intel Xeon).", "PBEsol single point, with a search for lower electronic states, in the DFT code, 2 runs (154 atoms): 617 to 705 s each on 16 vCPUs (AMD EPYC).", "RPBE single point, with a search for lower electronic states, in the DFT code, 2 runs (154 atoms): 642 to 667 s each on 16 vCPUs (AMD EPYC).", "r²SCAN relaxation, 4 runs (154 atoms): 29 to 35 s each on one H200.", "r²SCAN single point, with a search for lower electronic states, in the DFT code, in which at least one calculation stopped for want of memory: 433 s on 16 vCPUs (Intel Xeon).", "r²SCAN single point, with a search for lower electronic states, in the DFT code (155 atoms): 1,134 s on 32 vCPUs (Intel Xeon).", "PBEsol single point, with a search for lower electronic states, in the DFT code, in which at least one calculation stopped for want of memory: 160 s on 16 vCPUs (AMD EPYC).", "PBEsol single point, with a search for lower electronic states, in the DFT code (155 atoms): 510 s on 32 vCPUs (AMD EPYC).", "RPBE single point, with a search for lower electronic states, in the DFT code, in which at least one calculation stopped for want of memory: 213 s on 16 vCPUs (Intel Xeon).", "RPBE single point, with a search for lower electronic states, in the DFT code (155 atoms): 1,695 s on 32 vCPUs (Intel Xeon)."]}